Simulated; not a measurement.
{"formula": "SiO2", "space_group": "P3_221", "property": "a dopant's or impurity's charge states, levels and formation energy", "of": {"defect": "Pt on Si's site"}, "series": ["Guests on Si's site in SiO2 (P3_221)", "Pt on Si's site in different crystals"], "results": {"r²SCAN": {"method": {"name": "r²SCAN supercell at one k-point, searched from several starting structures in PBEsol, corrected for its size, and set against HSE06's band edges, with the energies of the states that are stable or nearly so from a larger supercell of 162 atoms", "program": "VASP 6.6.1 for the supercells and the alignment of the band edges, and our DFT code for the host's permittivities, gap in HSE06 and competing phases, with our own scripts for the search, the relaxations and the size correction", "known_error": "As it's run here, against 33 measured levels of 4d and 5d metals on a site (21 in Si or Ge), this method was 0.18 eV off on average, or 14% of the gap (35% at worst), and mostly too high, where guessing mid-gap is 26% off. Any that it didn't find in the gap (5) count as at its edge. That passed our mark. The tests of the method as it's run here weren't blind: the calculation, and our rules for which values count, were refined after results on those cases had been seen, though nothing was fitted to them. Formation energies were checked only for 8 interstitial 3d metals in Si, and were 0.43 eV (16%) from measured ones on average, and mostly too low.", "formation_energies": "They are VASP's, all lowered by 0.18 eV, which is our DFT code's difference from it on single points at a charge of −1, each with its own elements. That is because VASP's PAW files here are lighter."}, "values": {"host_band_gap_in_HSE06_eV": 7.79, "stable_charges": [2, 1, 0, -1, -2, -4], "further_charges_may_be_stable": true, "transition_levels": [{"charges": "+2/+1", "above_valence_band_eV": 0.15, "below_conduction_band_eV": 7.65}, {"charges": "+1/0", "above_valence_band_eV": 1.71, "below_conduction_band_eV": 6.08}, {"charges": "0/-1", "above_valence_band_eV": 3.72, "below_conduction_band_eV": 4.07}, {"charges": "-1/-2", "above_valence_band_eV": 5.51, "below_conduction_band_eV": 2.28}, {"charges": "-2/-4", "above_valence_band_eV": 7.15, "below_conduction_band_eV": 0.65}], "formation_energy_with_fermi_level_at_valence_band_top_eV": {"+2": 2.58, "+1": 2.73, "0": 4.44, "-1": 8.16, "-2": 13.67, "-3": 20.96, "-4": 27.96}, "formation_energy_with_fermi_level_in_mid_gap_eV": 4.26, "growth_for_these_energies": {"favours_the_defect": "most", "chemical_potentials_from_elements_at_0_K_eV": {"Pt": 0.0, "Si": -6.86}, "in_equilibrium_with": ["O₂ gas at 1000 K and 1 bar", "elemental Pt"]}, "unpaired_electrons": {"+2": 0, "+1": null, "0": 2, "-1": 1, "-2": 0, "-4": 0}, "capture_of_a_carrier": {"charge_before": 0, "captures": "electron", "zero_phonon_line_eV": 4.07, "relaxation_energy_eV": 1.06, "mean_phonon_energy_meV": 89, "huang_rhys_factor": 11.9, "classical_barrier_to_nonradiative_capture_eV": 2.14, "emission_peak_if_radiative_eV": 3.01, "emission_width_at_300_K_eV": 0.75}}, "bader_charges": {"method": "Bader's partition of r²SCAN's density in our DFT code, on VASP's structures and spins, in units of e. They are usually much smaller than formal charges.", "by_the_cell's_charge": {"+2": {"guest": 1.86, "atom_that_it_replaces": 3.37, "nearest_neighbours": [{"element": "O", "count": 4, "mean_charge": -0.98, "in_the_perfect_crystal": -1.68}]}, "+1": {"guest": 1.71, "atom_that_it_replaces": 3.37, "nearest_neighbours": [{"element": "O", "count": 4, "mean_charge": -1.09, "in_the_perfect_crystal": -1.68}]}, "0": {"guest": 1.51, "atom_that_it_replaces": 3.37, "nearest_neighbours": [{"element": "O", "count": 4, "mean_charge": -1.22, "in_the_perfect_crystal": -1.68}]}, "−1": {"guest": 1.25, "atom_that_it_replaces": 3.37, "nearest_neighbours": [{"element": "O", "count": 4, "mean_charge": -1.35, "in_the_perfect_crystal": -1.68}]}, "−2": {"guest": 0.85, "atom_that_it_replaces": 3.37, "nearest_neighbours": [{"element": "O", "count": 4, "mean_charge": -1.44, "in_the_perfect_crystal": -1.68}]}, "−4": {"guest": -0.11, "atom_that_it_replaces": 3.37, "nearest_neighbours": [{"element": "Si", "count": 1, "mean_charge": 3.01, "in_the_perfect_crystal": 3.37}, {"element": "O", "count": 3, "mean_charge": -1.5, "in_the_perfect_crystal": -1.68}]}}}, "second_code": {"method": "Our DFT code repeated the stable states in r²SCAN as single points on VASP's structures and spins, with its own PAW files and its own energies of the elements. It then searched each for a lower electronic state, with the spin free and the atoms held. The structures, the band edges, any change in a larger supercell and any hydrogen-like estimate are taken from the first calculation, so those aren't checked.", "levels_above_valence_band": {"(+2/+1)": {"VASP_eV": 0.15, "dft_eV": 0.18, "difference_as_percent_of_the_gap": 0.5}, "(+1/0)": {"VASP_eV": 1.71, "dft_eV": 1.73, "difference_as_percent_of_the_gap": 0.3}, "(0/−1)": {"VASP_eV": 3.72, "dft_eV": 3.73, "difference_as_percent_of_the_gap": 0.1}, "(−1/−2)": {"VASP_eV": 5.51, "dft_eV": 5.5, "difference_as_percent_of_the_gap": -0.2}, "(−2/−4)": {"VASP_eV": 7.15, "dft_eV": 7.18, "difference_as_percent_of_the_gap": 0.5}}, "formation_energy_from_the_elements_in_mid_gap": {"VASP_eV": 11.31, "dft_eV": 11.12, "difference_as_percent": -1.6}, "search_by_charge": {"+2": "It found no state more than 0.05 eV lower.", "+1": "It found no state more than 0.05 eV lower.", "0": "It found no state more than 0.05 eV lower.", "−1": "It found no state more than 0.05 eV lower.", "−2": "It found no state more than 0.05 eV lower.", "−4": "It found no state more than 0.05 eV lower."}}, "g0w0": {"method": "Our DFT code ran G₀W₀ from r²SCAN, without spin–orbit coupling, on the host's own cell, with a k-mesh of 3×3×3, and on the defect's closed shells, with the supercell's 72 sites and one k-point. A closed shell's quasiparticle gives the level with the atoms held, and our own code corrects that for the cell's size, taking its charge as a point. VASP's energy of the relaxation that follows is added where an electron leaves, and subtracted where one arrives. A level that takes several electrons at once is the mean of its steps. These levels weren't converged in the cell's size or checked against measurements, and a d or f level can depend strongly on the functional from which G₀W₀ starts.", "host's_gap_eV": 9.7, "levels": {"(+2/+1)": {"r²SCAN's_level_as_percent_of_HSE06's_gap": 2, "doubt": "Our DFT code warned of this quasiparticle, or it mixes several of r²SCAN's orbitals.", "G₀W₀'s_level_above_its_valence_band_eV": 0.56, "as_percent_of_its_gap": 6, "steps": [{"from_charge": 2, "to_charge": 1, "G₀W₀'s_level_with_the_atoms_held_eV": 1.41, "r²SCAN's_relaxation_energy_eV": 0.71, "change_in_a_larger_supercell_eV": -0.14}]}, "(−1/−2)": {"r²SCAN's_level_as_percent_of_HSE06's_gap": 71, "G₀W₀'s_level_above_its_valence_band_eV": 6.57, "as_percent_of_its_gap": 68, "steps": [{"from_charge": -2, "to_charge": -1, "G₀W₀'s_level_with_the_atoms_held_eV": 5.47, "r²SCAN's_relaxation_energy_eV": 1.04, "change_in_a_larger_supercell_eV": 0.05}]}, "(−2/−4)": {"r²SCAN's_level_as_percent_of_HSE06's_gap": 92, "G₀W₀'s_level_above_its_valence_band_eV": 8.44, "as_percent_of_its_gap": 87, "steps": [{"from_charge": -2, "to_charge": -3, "G₀W₀'s_level_with_the_atoms_held_eV": 11.15, "r²SCAN's_relaxation_energy_eV": 2.69, "change_in_a_larger_supercell_eV": 0.26}, {"from_charge": -4, "to_charge": -3, "G₀W₀'s_level_with_the_atoms_held_eV": 6.32, "r²SCAN's_relaxation_energy_eV": 1.03, "change_in_a_larger_supercell_eV": 0.81}]}}}}, "HSE06": {"method": {"name": "HSE06 supercell at one k-point, with the atoms relaxed from where r²SCAN left them after a search in PBEsol, and also from where the other hybrid did, and corrected for its size, with r²SCAN's changes of energy in a larger supercell of 162 atoms", "program": "Our DFT code, after the semilocal runs in VASP 6.6.1, with our own scripts for the search, the relaxations and the size correction", "known_error": "As it's run here, against 33 measured levels of 4d and 5d metals on a site (21 in Si or Ge), this method was 0.12 eV off on average, or 10% of the gap (32% at worst), and mostly too high, where guessing mid-gap is 26% off. Any that it didn't find in the gap (6) count as at its edge. That passed our mark. The tests of the method as it's run here weren't blind: the calculation, and our rules for which values count, were refined after results on those cases had been seen, though nothing was fitted to them."}, "values": {"host_band_gap_eV": 7.82, "stable_charges": [1, 0, -1, -2, -4], "further_charges_may_be_stable": true, "transition_levels": [{"charges": "+1/0", "above_valence_band_eV": 1.43, "below_conduction_band_eV": 6.39}, {"charges": "0/-1", "above_valence_band_eV": 3.47, "below_conduction_band_eV": 4.35}, {"charges": "-1/-2", "above_valence_band_eV": 5.38, "below_conduction_band_eV": 2.44}, {"charges": "-2/-4", "above_valence_band_eV": 7.22, "below_conduction_band_eV": 0.6}], "capture_of_a_carrier": {"charge_before": 0, "captures": "electron", "zero_phonon_line_eV": 4.35, "relaxation_energy_eV": 1.14, "mean_phonon_energy_meV": 93, "huang_rhys_factor": 12.2, "classical_barrier_to_nonradiative_capture_eV": 2.28, "emission_peak_if_radiative_eV": 3.22, "emission_width_at_300_K_eV": 0.79}}}, "DD-RSH-CAM": {"method": {"name": "DD-RSH-CAM supercell at one k-point, with the atoms relaxed from where r²SCAN left them after a search in PBEsol, and also from where the other hybrid did, and corrected for its size, with r²SCAN's changes of energy in a larger supercell of 162 atoms", "program": "Our DFT code, after the semilocal runs in VASP 6.6.1, with our own scripts for the search, the relaxations and the size correction", "known_error": "As it's run here, against 31 measured levels of 4d and 5d metals on a site (21 in Si or Ge), this method was 0.17 eV off on average, or 13% of the gap (32% at worst), and mostly too high, where guessing mid-gap is 25% off. Any that it didn't find in the gap (6) count as at its edge. That passed our mark. It gave no value for 2 more. The tests of the method as it's run here weren't blind: the calculation, and our rules for which values count, were refined after results on those cases had been seen, though nothing was fitted to them."}, "values": {"host_band_gap_eV": 10.96, "stable_charges": [2, 1, 0, -1, -2, -4], "further_charges_may_be_stable": true, "transition_levels": [{"charges": "+2/+1", "above_valence_band_eV": 1.02, "below_conduction_band_eV": 9.94}, {"charges": "+1/0", "above_valence_band_eV": 2.82, "below_conduction_band_eV": 8.14}, {"charges": "0/-1", "above_valence_band_eV": 5.19, "below_conduction_band_eV": 5.77}, {"charges": "-1/-2", "above_valence_band_eV": 7.44, "below_conduction_band_eV": 3.52}, {"charges": "-2/-4", "above_valence_band_eV": 9.62, "below_conduction_band_eV": 1.34}], "capture_of_a_carrier": {"charge_before": 0, "captures": "electron", "zero_phonon_line_eV": 5.77, "relaxation_energy_eV": 1.28, "mean_phonon_energy_meV": 101, "huang_rhys_factor": 12.6, "classical_barrier_to_nonradiative_capture_eV": 3.95, "emission_peak_if_radiative_eV": 4.5, "emission_width_at_300_K_eV": 0.86}}}}, "agreement": "The functionals r²SCAN, HSE06 and DD-RSH-CAM agree that this defect can turn positive (a donor level) or negative (an acceptor level), but not on its charges: in r²SCAN and DD-RSH-CAM it is stable at a charge of +2, +1, 0, −1, −2 and −4; in HSE06 at +1, 0, −1, −2 and −4. A level counts here however deep it is, and needn't dope the crystal. Further charges may be stable in each. Of the levels that can be compared, (+1/0) differs most: r²SCAN, HSE06 and DD-RSH-CAM put it 22%, 18% and 26% of the way up their gaps, and differ by 8% of the gap. These results aren't independent: the hybrids start from r²SCAN's structures and spins, or from each other's, and try no other charge, and r²SCAN takes HSE06's band edges.", "formation_energy_from_the_elements_in_mid_gap": {"about": "The guest comes from its element at 0 K, and any atom that it replaces returns to its own, so no compound limits their chemical potentials. The Fermi level is in the middle of HSE06's gap, and each method has its own lowest charge there. The elements have r²SCAN's structures and magnetic orders in each method, but for weak moments and moves worth under 0.05 eV, and any change that r²SCAN found in a larger supercell is added in each. Unless it's noted otherwise, the r²SCAN and rev-vdW-DF2 values are VASP's, shifted by our DFT code's difference from it on single points in r²SCAN. The HSE06 value comes from the same code and supercells as its levels, with no dispersion forces. The rev-vdW-DF2 value comes from single points in VASP on r²SCAN's structures and spins, at each charge within 0.5 eV of the lowest in r²SCAN. HSE06's and rev-vdW-DF2's formation energies haven't been checked against measurements. HSE06's value rests on elemental Pt, and a hybrid is poorly suited to a metal with partly filled d bands.", "r²SCAN": {"program": "VASP, shifted towards our DFT code", "charge": -1, "energy_eV": 11.12}, "HSE06": {"program": "our DFT code", "charge": -1, "energy_eV": 11.02, "by_charge_with_fermi_level_at_valence_band_top_eV": {"+1": 10.03, "0": 11.46, "−1": 14.93, "−2": 20.31, "−4": 34.75}}, "rev-vdW-DF2": {"program": "VASP, shifted towards our DFT code", "charge": -1, "energy_eV": 10.56}, "agreement": {"on_the_sign": "they agree", "spread_eV": 0.56, "spread_as_percent_of_the_mean_size": 5}}, "explaining_quantities": {"about": "These are for the first supercell, and the charges that came out stable, except those whose energy is only an estimate. Each functional relaxes from the last one's structure, and stops once it's predicted to gain under 8 meV more (16 in r²SCAN, after its first step), so distances may be a few hundredths of an Å off its own minimum, or still the last one's. One k-point can split bonds that should be equal, by as much as 6% for a soft centre in a narrow gap, and so a splitting of that size doesn't show a real distortion. A guest's move off its site may be false too. Orbitals are Kohn–Sham ones at the supercell's one k-point, which misses the band edges, and count from that functional's own valence-band top with no correction for the cell's charge, so they aren't transition levels. The nearest atoms needn't all be bonded.", "host_band_edges_on_r²SCAN's_structure_with_the_mean_potentials_aligned": {"r²SCAN": {"valence_band_top_eV": 0.0, "conduction_band_bottom_eV": 6.6}, "HSE06": {"valence_band_top_eV": -0.89, "conduction_band_bottom_eV": 6.9}}, "host_static_permittivity_in_r²SCAN_principal_values": [4.4, 4.4, 4.6], "r²SCAN": {"moments_and_shares": "within VASP's atomic spheres", "nearest_atoms_of_the_replaced_atom_Å": {"O": [1.61, 1.61, 1.62, 1.62]}, "by_charge": {"+2": {"nearest_atoms_Å": {"O": [1.82, 1.85, 1.87, 1.9]}, "guest_off_its_site_Å": 0.18, "largest_move_of_a_host_atom_Å": 0.5, "the_cell's_moment_μB": 0, "highest_filled_orbital": {"eV": -0.09, "percent_on_the_guest": 0}, "lowest_empty_orbital": {"eV": 0.41, "percent_on_the_guest": 42}}, "+1": {"is_settled": false, "nearest_atoms_Å": {"O": [1.86, 1.86, 1.92, 1.92]}, "guest_off_its_site_Å": 0.19, "largest_move_of_a_host_atom_Å": 0.56, "the_cell's_moment_μB": 1, "moment_on_the_guest_μB": 0.41, "highest_filled_orbital": {"eV": 0.4, "percent_on_the_guest": 40}, "lowest_empty_orbital": {"eV": 1.32, "percent_on_the_guest": 49}}, "0": {"nearest_atoms_Å": {"O": [1.93, 1.93, 1.94, 1.94]}, "guest_off_its_site_Å": 0.06, "largest_move_of_a_host_atom_Å": 0.72, "the_cell's_moment_μB": 2, "moment_on_the_guest_μB": 0.95, "highest_filled_orbital": {"eV": 1.35, "percent_on_the_guest": 52}, "lowest_empty_orbital": {"eV": 2.43, "percent_on_the_guest": 56}}, "-1": {"nearest_atoms_Å": {"O": [1.95, 1.95, 1.99, 2.0]}, "guest_off_its_site_Å": 0.11, "largest_move_of_a_host_atom_Å": 0.97, "the_cell's_moment_μB": 1, "moment_on_the_guest_μB": 0.58, "highest_filled_orbital": {"eV": 2.58, "percent_on_the_guest": 60}, "lowest_empty_orbital": {"eV": 3.41, "percent_on_the_guest": 66}}, "-2": {"nearest_atoms_Å": {"O": [2.03, 2.03, 2.03, 2.03]}, "guest_off_its_site_Å": 0.02, "largest_move_of_a_host_atom_Å": 1.02, "the_cell's_moment_μB": 0, "highest_filled_orbital": {"eV": 3.67, "percent_on_the_guest": 74}, "lowest_empty_orbital": {"eV": 6.41, "percent_on_the_guest": 68}}, "-4": {"nearest_atoms_Å": {"O": [2.04, 2.06, 2.15], "Si": [2.23]}, "guest_off_its_site_Å": 1.3, "largest_move_of_a_host_atom_Å": 2.1, "the_cell's_moment_μB": 0, "highest_filled_orbital": {"eV": 2.96, "percent_on_the_guest": 78}, "lowest_empty_orbital": {"eV": 6.66, "percent_on_the_guest": 56}}}}, "HSE06": {"moments_and_shares": "Hirshfeld's and Voronoi's, in our DFT code", "nearest_atoms_of_the_replaced_atom_Å": {"O": [1.61, 1.61, 1.61, 1.61]}, "by_charge": {"+1": {"nearest_atoms_Å": {"O": [1.83, 1.83, 1.89, 1.89]}, "guest_off_its_site_Å": 0.2, "largest_move_of_a_host_atom_Å": 0.53, "the_cell's_moment_μB": 1, "moment_on_the_guest_μB": 0.43, "highest_filled_orbital": {"eV": 0.35, "percent_on_the_guest": 30}, "lowest_empty_orbital": {"eV": 2.46, "percent_on_the_guest": 42}}, "0": {"nearest_atoms_Å": {"O": [1.9, 1.9, 1.92, 1.92]}, "guest_off_its_site_Å": 0.06, "largest_move_of_a_host_atom_Å": 0.69, "the_cell's_moment_μB": 2, "moment_on_the_guest_μB": 1.01, "highest_filled_orbital": {"eV": 1.31, "percent_on_the_guest": 39}, "lowest_empty_orbital": {"eV": 3.72, "percent_on_the_guest": 49}}, "-1": {"nearest_atoms_Å": {"O": [1.93, 1.93, 1.97, 1.98]}, "guest_off_its_site_Å": 0.12, "largest_move_of_a_host_atom_Å": 0.96, "the_cell's_moment_μB": 1, "moment_on_the_guest_μB": 0.62, "highest_filled_orbital": {"eV": 2.55, "percent_on_the_guest": 47}, "lowest_empty_orbital": {"eV": 4.88, "percent_on_the_guest": 59}}, "-2": {"nearest_atoms_Å": {"O": [2.01, 2.01, 2.02, 2.02]}, "guest_off_its_site_Å": 0.02, "largest_move_of_a_host_atom_Å": 1.0, "the_cell's_moment_μB": 0, "highest_filled_orbital": {"eV": 3.73, "percent_on_the_guest": 62}, "lowest_empty_orbital": {"eV": 8.0, "percent_on_the_guest": 52}}, "-4": {"nearest_atoms_Å": {"O": [2.03, 2.05, 2.13], "Si": [2.24]}, "guest_off_its_site_Å": 1.31, "largest_move_of_a_host_atom_Å": 2.1, "the_cell's_moment_μB": 0, "highest_filled_orbital": {"eV": 2.95, "percent_on_the_guest": 68}, "lowest_empty_orbital": {"eV": 8.09, "percent_on_the_guest": 32}}}}, "DD-RSH-CAM": {"moments_and_shares": "Hirshfeld's and Voronoi's, in our DFT code", "nearest_atoms_of_the_replaced_atom_Å": {"O": [1.59, 1.59, 1.59, 1.59]}, "by_charge": {"+2": {"nearest_atoms_Å": {"O": [1.74, 1.76, 1.78, 1.84]}, "guest_off_its_site_Å": 0.22, "largest_move_of_a_host_atom_Å": 0.39, "the_cell's_moment_μB": 0, "highest_filled_orbital": {"eV": -0.1, "percent_on_the_guest": 0}, "lowest_empty_orbital": {"eV": 4.64, "percent_on_the_guest": 43}}, "+1": {"nearest_atoms_Å": {"O": [1.8, 1.81, 1.87, 1.87]}, "guest_off_its_site_Å": 0.17, "largest_move_of_a_host_atom_Å": 0.51, "the_cell's_moment_μB": 1, "moment_on_the_guest_μB": 0.38, "highest_filled_orbital": {"eV": 0.2, "percent_on_the_guest": 28}, "lowest_empty_orbital": {"eV": 5.55, "percent_on_the_guest": 44}}, "0": {"nearest_atoms_Å": {"O": [1.88, 1.88, 1.88, 1.88]}, "guest_off_its_site_Å": 0.01, "largest_move_of_a_host_atom_Å": 0.66, "the_cell's_moment_μB": 2, "moment_on_the_guest_μB": 1.06, "highest_filled_orbital": {"eV": 1.39, "percent_on_the_guest": 35}, "lowest_empty_orbital": {"eV": 7.05, "percent_on_the_guest": 52}}, "-1": {"nearest_atoms_Å": {"O": [1.92, 1.92, 1.96, 1.96]}, "guest_off_its_site_Å": 0.15, "largest_move_of_a_host_atom_Å": 0.92, "the_cell's_moment_μB": 1, "moment_on_the_guest_μB": 0.68, "highest_filled_orbital": {"eV": 2.68, "percent_on_the_guest": 44}, "lowest_empty_orbital": {"eV": 8.53, "percent_on_the_guest": 63}}, "-2": {"nearest_atoms_Å": {"O": [2.0, 2.0, 2.01, 2.01]}, "guest_off_its_site_Å": 0.07, "largest_move_of_a_host_atom_Å": 0.97, "the_cell's_moment_μB": 0, "highest_filled_orbital": {"eV": 4.07, "percent_on_the_guest": 59}, "lowest_empty_orbital": {"eV": 11.51, "percent_on_the_guest": 20}}, "-4": {"nearest_atoms_Å": {"O": [2.03, 2.05, 2.1], "Si": [2.24]}, "guest_off_its_site_Å": 1.32, "largest_move_of_a_host_atom_Å": 2.16, "the_cell's_moment_μB": 0, "highest_filled_orbital": {"eV": 3.36, "percent_on_the_guest": 76}, "lowest_empty_orbital": {"eV": 11.42, "percent_on_the_guest": 11}}}}}, "structure": {"host": {"relaxed_in": "r²SCAN", "relaxed_by": "our DFT code", "cell": {"a": 4.92, "c": 5.416}, "sites": [["Si", "3a", 0.4689, 0, "2/3"], ["O", "6c", 0.1439, 0.7308, 0.5489]], "starting_structure": "a measured one from the Crystallography Open Database"}, "defect_in_r²SCAN": {"supercell_vectors_Å": [[-4.92, -8.521, 0.0], [-9.839, 0.0, 0.0], [0.0, 0.0, -10.832]], "the_16_nearest_atoms_from_the_guest_by_charge_Å": {"+2": [["O", 1.05, 0.61, -1.36], ["O", 0.91, -0.47, 1.53], ["O", -1.43, -0.85, -0.85], ["O", -1.34, 0.95, 0.96], ["Si", -1.21, -2.23, -1.85], ["Si", 1.42, -2.04, 1.99], ["Si", 1.42, 2.22, -1.85], ["Si", -1.15, 2.33, 1.94], ["O", 0.33, -2.33, -2.28], ["O", 1.43, -3.01, 0.71], ["O", 1.38, 3.16, -0.57], ["O", 0.36, 2.49, 2.44], ["O", -2.08, -1.7, 2.41], ["O", -2.1, 1.84, -2.32], ["O", 0.33, 2.58, -2.94], ["O", 0.34, -2.47, 3.08]], "+1, not settled": [["O", 0.91, 0.5, -1.54], ["O", 0.89, -0.48, 1.56], ["O", -1.4, 0.86, 0.98], ["O", -1.41, -0.83, -1.01], ["Si", 1.37, -2.06, 1.94], ["Si", 1.37, 2.08, -1.93], ["Si", -1.23, -2.23, -1.91], ["Si", -1.23, 2.25, 1.9], ["O", 1.39, -3.04, 0.66], ["O", 0.29, -2.44, -2.38], ["O", 1.38, 3.07, -0.66], ["O", 0.29, 2.45, 2.39], ["O", -2.13, -1.8, 2.35], ["O", -2.14, 1.82, -2.36], ["O", 0.3, 2.55, -3.02], ["O", 0.3, -2.54, 3.03]], "0": [["O", 1.26, -0.37, 1.42], ["O", 1.27, 0.38, -1.41], ["O", -1.41, -0.77, -1.08], ["O", -1.41, 0.78, 1.08], ["Si", 1.55, -1.93, 1.87], ["Si", 1.55, 1.93, -1.87], ["Si", -1.15, -2.17, -1.91], ["Si", -1.15, 2.18, 1.9], ["O", 0.39, -2.39, -2.34], ["O", 0.39, 2.4, 2.34], ["O", 1.56, -3.02, 0.67], ["O", 1.56, 3.03, -0.67], ["O", -2.02, -1.83, 2.34], ["O", -2.02, 1.84, -2.34], ["O", 0.46, 2.41, -2.96], ["O", 0.46, -2.4, 2.96]], "-1": [["O", -1.39, 0.77, 1.12], ["O", 1.24, 0.43, -1.45], ["O", 1.31, -0.22, 1.48], ["O", -1.37, -0.52, -1.37], ["Si", 1.56, -1.77, 1.86], ["Si", -1.15, -1.99, -1.95], ["Si", -1.15, 2.2, 1.84], ["Si", 1.54, 1.96, -1.87], ["O", 0.38, -2.34, -2.39], ["O", 1.6, -2.91, 0.69], ["O", 0.38, 2.5, 2.3], ["O", -2.0, -1.8, 2.3], ["O", 1.62, 3.13, -0.73], ["O", -2.03, 2.02, -2.35], ["O", 0.49, -2.32, 2.96], ["O", -1.64, -3.27, -1.05]], "-2": [["O", 1.43, 0.21, -1.43], ["O", -1.39, 0.6, 1.35], ["O", -1.4, -0.6, -1.34], ["O", 1.44, -0.2, 1.42], ["Si", 1.62, -1.73, 1.8], ["Si", 1.62, 1.74, -1.82], ["Si", -1.09, -2.06, -1.87], ["Si", -1.09, 2.07, 1.88], ["O", 0.45, -2.41, -2.31], ["O", 0.45, 2.41, 2.32], ["O", 1.74, -2.96, 0.7], ["O", 1.72, 2.97, -0.72], ["O", -1.99, 1.96, -2.34], ["O", -2.01, -1.96, 2.34], ["O", 0.53, -2.32, 2.89], ["O", 0.54, 2.32, -2.92]], "-4": [["O", -1.81, 0.55, -0.75], ["O", 1.85, -0.73, 0.56], ["O", -0.37, -1.92, -0.88], ["Si", 0.11, 1.93, 1.11], ["O", -2.77, -1.26, 0.63], ["O", 1.6, 2.3, 1.75], ["O", -0.84, 2.01, 2.49], ["O", -0.39, 3.3, 0.34], ["Si", 2.41, -2.11, 1.05], ["Si", -3.33, -0.35, -0.66], ["O", 2.12, -0.27, -2.67], ["O", -0.86, 1.43, -3.04], ["Si", -0.13, -2.7, -2.22], ["O", -1.17, -2.74, 1.95], ["Si", -2.32, 1.53, -2.26], ["O", 2.57, 2.25, -1.34]]}}}, "notes": {"on all the methods": ["Charges from +2 to −4 were calculated, in a supercell of 72 atoms whose images lie 9.8 Å apart. There, at one mean-value k-point, away from Γ, VASP relaxed 118 defect structures with PBEsol, and then, with r²SCAN, the best at each charge that the defect held. A relaxation stops, often at its first step in the second functional, once it is predicted to gain under 4 meV more in the first or 8 meV in the second (16 after its first step), and that gain is counted. One that runs out of steps may have up to 50 meV left. The size correction (after Kumagai and Oba) uses a static permittivity of 4.4 to 4.6 by axis. Of the structures in PBEsol, 76 began from random distortions, at charges of +2, +1, 0, −1, −2, −3 and −4. Where PBEsol left other forms near the best there, the lowest few were relaxed in r²SCAN too. Last, one in PBEsol began from the best structure of a nearby charge. That stage, with its finds carried to nearby charges, lowered the first supercell's own state by 0.17 eV at −2, 0.18 eV at −3 and 1.58 eV at −4. Since the first supercell's size can decide between close structures, one more of them, at a charge of −3, was relaxed in r²SCAN in a larger one too. No clearly lower state came of that.", "An electron that might trap itself beside it wasn't sought.", "Only the nearest neighbours are listed, so longer bonds may be left out.", "Every value leaves out spin–orbit coupling, which in r²SCAN hardly changes the host's gap. It is strong in the 5d shell of Pt, so any level or spin that involves that shell is less sure.", "The host was relaxed with its symmetry kept. On a coarser k-mesh that both codes took, VASP's gap with the supercell's PAW files differs from our DFT code's in HSE06 by −0.005 eV (−0.1%), and in DD-RSH-CAM by −0.001 eV (+0.0%).", "DD-RSH-CAM's share of exact exchange comes from the electronic permittivity in r²SCAN, and wasn't made self-consistent. Fitted to the screening in the random-phase approximation on r²SCAN's bands, its inverse range is 1.42 Å⁻¹.", "The search can still miss a lower structure. In 91 settled defects of a random sample, twelve further random starting structures at each charge that they held lowered the least energy at some Fermi level by over 0.1 eV in 11, in r²SCAN's first supercell. The median of those falls was 0.4 eV (17% of the gap), and the largest 1.9 eV. Counting unstable charges too, 27 of 424 states fell by over 0.1 eV. This record's values include no such further random structures.", "At a charge of −2 and −3, the stage with random starts replaced the search's earlier state, for a gain of under 0.5 eV. That earlier state may not have gone on to any larger supercell or hybrid, where it could be the lower. ", "To scale any error here, 0.1 eV is 1.3% of this crystal's gap in HSE06. The tests and other runs of ours that the methods' notes cite mostly used earlier builds of the programs."], "on r²SCAN": ["Aligned by the mean electrostatic potential, HSE06's valence-band top lies 0.89 eV below r²SCAN's, and its conduction-band bottom 0.30 eV above r²SCAN's, whose gap is 6.60 eV with the supercell's settings. Unless it is said below, a deep level stays put while those edges move, so its depth changes by that edge's shift.", "With r²SCAN, VASP also relaxed the states that are stable or nearly so in a larger supercell, of 162 atoms whose images lie 13.8 Å apart, and corrected them likewise. That changed their energies by +0.04 eV at +2, −0.11 eV at +1, −0.19 eV at 0, −0.19 eV at −1, −0.14 eV at −2, +0.12 eV at −3 and +0.93 eV at −4. The results include those changes, while the structures and the relaxation that follows a capture are the first cell's. Any other charge takes the change of the nearest one that was repeated. Counting from the valence-band top, the first cell alone gave (+2/+1) at 0.29 eV; (+1/0) at 1.79 eV; (0/−1) at 3.73 eV; (−1/−2) at 5.46 eV; (−2/−4) at 6.61 eV. A still larger cell might move (+2/+1), (−2/−4) and the formation energy by up to as much again, either way.", "The level (−2/−4) takes more than one electron at once (negative U), and there the charge −3 lies 0.15 eV higher.", "At a charge of 0, with two unpaired electrons and 52% of the atoms' spin on one Pt, it has 4 O at 1.93 Å, where Si had 4 O at 1.61 Å, and 2 O atoms have moved 0.7 Å off their sites. At a charge of −1, with one unpaired electron and 63% of the atoms' spin on one Pt, it has 4 O at 1.95 to 2.00 Å, where Si had 4 O at 1.61 Å, and 2 O atoms have moved 0.8 to 1.0 Å off their sites. At a charge of +1, with one unpaired electron and 64% of the atoms' spin on one Pt and one O, it has 4 O at 1.86 to 1.92 Å, where Si had 4 O at 1.61 Å. At a charge of +2, it has 4 O at 1.82 to 1.90 Å, where Si had 4 O at 1.61 Å. At a charge of −2, it has 4 O at 2.03 Å, where Si had 4 O at 1.61 Å, and 2 O atoms have moved 1.0 Å off their sites.", "At a charge of 0 the defect can capture an electron from the conduction-band bottom, which frees 4.07 eV. The atoms then move, by 2.5 amu^½ Å in mass-weighted distance, and give 1.06 eV to phonons, so the emission peaks at 3.01 eV. Of that relaxation, 0.40 eV is the correction for the cell's size, mostly for the ions' polarisation beyond it. The motion and its forces are only those within the cell. By the forces that set off that motion, the phonons' mean energy is 89 meV, and so the Huang–Rhys factor is 12. That makes the band 0.72 eV wide at half its height in the cold, and 0.75 eV at 300 K. The two states' parabolas cross 2.1 eV up, which is the classical barrier to capture without light. Any error in HSE06's gap passes into these energies. Stiff modes rule the phonons' mean energy, so the Huang–Rhys factor is a lower bound. This isn't the light of a transition within Pt's own d or f shells, which wasn't calculated. In our tests of an earlier version of this method in GaN, emission peaks were 0.15 to 0.9 eV too low, or 4 to 26% of its gap.", "Where Pt has a partly filled d or f shell, its levels are less sure, since r²SCAN misplaces such a shell. The spin isn't settled, since in the first supercell, with three unpaired electrons the charge of +1 lies only about 0.09 eV higher than with one. At a charge of −4 even the tetrahedra far from the defect turn, though they keep their bonds, so the energy there depends more than usual on the cell's size. That near the valence-band top, and at so high a charge, (+2/+1) may not lie in the gap at all, given the error of the correction for the cell's size. The search stops at a charge of −4, though the defect may have room for more electrons. So a level may be missing, and the formation energy too high where the Fermi level is high.", "O₂ is taken as no richer than at 1000 K and 1 bar, and all else is at 0 K. With the Fermi level less than 0.96 eV below the conduction-band bottom its energy is below zero, so it would form until it had pushed the Fermi level back.", "The supercell's shape and volume were held, and the strain around this Pt reaches its images, so the formation energies may be too high or too low.", "The size correction reaches 5.0 eV in the first supercell, so the energy at a charge of +2, −3 and −4 is less sure. The level (+2/+1) lies inside r²SCAN's own valence band, and would leave the gap if it moved with that edge to HSE06's. By this method, the last hole at a charge of +2 is bound hardly more deeply, if at all, than one that traps itself in the perfect crystal, which gains 0.68 eV with its self-interaction avoided. So it may belong or pass to the host, and that charge may not be stable. Its structure at a charge of −4 isn't described here, and may differ by bonds that are broken or made. HSE06 often makes so wide a gap too narrow, by a few tenths of an eV or, in the widest, by over 2 eV, so levels may lie further from one edge or both than is given, and one just inside the true gap may be missed. The edges' error also passes into the formation energies of charged states, and of those with a shallow or localised carrier.", "The chemical potentials rest on energies at 0 K in r²SCAN, by our DFT code, of the elements, the host and any competing phases, each relaxed within its symmetry and searched for lower magnetic states in small cells. Those phases were picked from lists of known and predicted crystals by earlier calculations and learned potentials' estimates, so one may have been missed. Unmeasured cells that seem to be only the host with a little of the guest weren't counted."], "on HSE06": ["Our DFT code then relaxed the perfect cell and nine of the defect's structures in HSE06, on the same lattice. The perfect cell's atoms moved by up to 0.02 Å, which gained 0.04 eV, and the defect's structures were given the same moves beforehand. The valence-band top and the gap of 7.82 eV are HSE06's by our DFT code for the crystal's own cell, whose atoms were relaxed likewise, but on a k-mesh and with its symmetry kept. That widened the gap by 0.03 eV.", "At each structure's end our DFT code searched for a lower electronic state, with the net spin free. The atoms were held in that search, so it can miss a state that is lower only once they have moved. For the states that count it found none more than 0.03 eV lower.", "At a charge of −3 the defect was also relaxed from the structure and spin that it has in DD-RSH-CAM, which gave no clearly lower state that it holds tightly.", "With r²SCAN, VASP also relaxed the states that are stable or nearly so in a larger supercell, of 162 atoms whose images lie 13.8 Å apart, and corrected them likewise. That changed their energies by +0.04 eV at +2, −0.11 eV at +1, −0.19 eV at 0, −0.19 eV at −1, −0.14 eV at −2, +0.12 eV at −3 and +0.93 eV at −4. HSE06 wasn't run in that cell, and its energies at those charges are given the same changes. A still larger cell might move a level by up to as much again, either way. Any other charge takes the change of the nearest one that was repeated.", "As the Fermi level rises through the gap, the defect's charge goes from +1 to 0, then −1, then −2, then −4. (+1/0) lies 1.43 eV above the valence-band top and 6.39 eV below the conduction-band bottom. (0/−1) lies 3.47 eV above the valence-band top and 4.35 eV below the conduction-band bottom. (−1/−2) lies 5.38 eV above the valence-band top and 2.44 eV below the conduction-band bottom. (−2/−4) lies 7.22 eV above the valence-band top and 0.60 eV below the conduction-band bottom. It takes more than one electron at once (negative U), and there the charge −3 lies 0.34 eV higher.", "Counting from the valence-band top, the study from r²SCAN's energies, in HSE06's gap of 7.79 eV on r²SCAN's structure, has (+2/+1) at 0.15 eV; (+1/0) at 1.71 eV; (0/−1) at 3.72 eV; (−1/−2) at 5.51 eV; (−2/−4) at 7.15 eV.", "At a charge of 0, with two unpaired electrons and 51% of the atoms' spin on one Pt, it has 4 O at 1.91 Å, where Si had 4 O at 1.61 Å. At a charge of +1, with one unpaired electron and 80% of the atoms' spin on one Pt and two O, it has 4 O at 1.83 to 1.89 Å, where Si had 4 O at 1.61 Å. At a charge of −1, with one unpaired electron and 62% of the atoms' spin on one Pt, it has 4 O at 1.93 to 1.98 Å, where Si had 4 O at 1.61 Å, and 2 O atoms have moved 0.8 to 1.0 Å off their sites. At a charge of −2, it has 4 O at 2.01 Å, where Si had 4 O at 1.61 Å, and 2 O atoms have moved 1.0 Å off their sites. At a charge of −4, it has 3 O at 2.03 to 2.13 Å and 1 Si at 2.24 Å, where Si had 4 O at 1.61 Å (of which 1 O is now 3.42 Å away), and lies 1.3 Å off the site, and one O atom has moved 2.1 Å away from the defect's site.", "The defect's own relaxation in HSE06 gained 0.14 eV at +2, 0.06 eV at +1, 0.05 eV at 0, 0.05 eV at −1, 0.02 eV at −2, 0.04 eV at −3 and 0.04 eV at −4.", "At a charge of 0 the defect can capture an electron from the conduction-band bottom, which frees 4.35 eV. The atoms then move, by 2.8 amu^½ Å in mass-weighted distance, and give 1.14 eV to phonons, so the emission peaks at 3.22 eV. Of that relaxation, 0.39 eV is the correction for the cell's size, mostly for the ions' polarisation beyond it. The motion and its forces are only those within the cell. By the forces that set off that motion, the phonons' mean energy is 93 meV, and so the Huang–Rhys factor is 12. That makes the band 0.76 eV wide at half its height in the cold, and 0.79 eV at 300 K. The two states' parabolas cross 2.3 eV up, which is the classical barrier to capture without light. Any error in HSE06's gap passes into these energies. Stiff modes rule the phonons' mean energy, so the Huang–Rhys factor is a lower bound. This isn't the light of a transition within Pt's own d or f shells, which wasn't calculated. This hybrid's light, as it's calculated here, wasn't checked against measurement.", "Where Pt has a partly filled d or f shell, its levels are less sure, since its starting structures and spins come from semilocal functionals, and a hybrid too can misplace such a shell. At a charge of −4 even the tetrahedra far from the defect turn, though they keep their bonds, so the energy there depends more than usual on the cell's size. The search stops at a charge of −4, though the defect may have room for more electrons. So a level may be missing where the Fermi level is high.", "HSE06 often makes so wide a gap too narrow, by a few tenths of an eV or, in the widest, by over 2 eV, so levels may lie further from one edge or both than is given, and one just inside the true gap may be missed."], "on DD-RSH-CAM": ["Our DFT code then relaxed the perfect cell and nine of the defect's structures in DD-RSH-CAM, on the same lattice. The perfect cell's atoms moved by up to 0.10 Å, which gained 1.10 eV, and the defect's structures were given the same moves beforehand. The valence-band top and the gap of 10.96 eV are DD-RSH-CAM's by our DFT code for the crystal's own cell, whose atoms were relaxed likewise, but on a k-mesh and with its symmetry kept. That widened the gap by 0.13 eV. DD-RSH-CAM's share of exact exchange falls from 100% at short range to 42% at long range, which is the inverse of the crystal's electronic permittivity, and is half way between at 0.3 Å.", "At each structure's end our DFT code searched for a lower electronic state, with the net spin free. The atoms were held in that search, so it can miss a state that is lower only once they have moved. For the states that count it found none more than 0.03 eV lower.", "At a charge of −3 the defect was also relaxed from the structure and spin that it has in HSE06, which gave no clearly lower state that it holds tightly.", "With r²SCAN, VASP also relaxed the states that are stable or nearly so in a larger supercell, of 162 atoms whose images lie 13.8 Å apart, and corrected them likewise. That changed their energies by +0.04 eV at +2, −0.11 eV at +1, −0.19 eV at 0, −0.19 eV at −1, −0.14 eV at −2, +0.12 eV at −3 and +0.93 eV at −4. DD-RSH-CAM wasn't run in that cell, and its energies at those charges are given the same changes. A still larger cell might move a level by up to as much again, either way. Any other charge takes the change of the nearest one that was repeated.", "As the Fermi level rises through the gap, the defect's charge goes from +2 to +1, then 0, then −1, then −2, then −4. (+2/+1) lies 1.02 eV above the valence-band top and 9.94 eV below the conduction-band bottom. (+1/0) lies 2.82 eV above the valence-band top and 8.14 eV below the conduction-band bottom. (0/−1) lies 5.19 eV above the valence-band top and 5.77 eV below the conduction-band bottom. (−1/−2) lies 7.44 eV above the valence-band top and 3.52 eV below the conduction-band bottom. (−2/−4) lies 9.62 eV above the valence-band top and 1.34 eV below the conduction-band bottom. It takes more than one electron at once (negative U), and there the charge −3 lies 0.43 eV higher.", "Counting from the valence-band top, the study from r²SCAN's energies, in HSE06's gap of 7.8 eV, has (+2/+1) at 0.15 eV; (+1/0) at 1.71 eV; (0/−1) at 3.72 eV; (−1/−2) at 5.51 eV; (−2/−4) at 7.15 eV. That puts (+2/+1) 7.65 eV, (+1/0) 6.08 eV, (0/−1) 4.07 eV, (−1/−2) 2.28 eV and (−2/−4) 0.65 eV below HSE06's conduction-band bottom.", "At a charge of 0, with two unpaired electrons and 53% of the atoms' spin on one Pt, it has 4 O at 1.88 Å, where Si had 4 O at 1.59 Å. At a charge of +1, with one unpaired electron and 86% of the atoms' spin on one Pt and two O, it has 4 O at 1.80 to 1.87 Å, where Si had 4 O at 1.59 Å. At a charge of −1, with one unpaired electron and 67% of the atoms' spin on one Pt, it has 4 O at 1.92 to 1.96 Å, where Si had 4 O at 1.59 Å, and 2 O atoms have moved 0.7 to 0.9 Å off their sites. At a charge of +2, it has 4 O at 1.74 to 1.84 Å, where Si had 4 O at 1.59 Å. At a charge of −2, it has 4 O at 2.00 Å, where Si had 4 O at 1.59 Å, and 2 O atoms have moved 1.0 Å off their sites.", "The defect's own relaxation in DD-RSH-CAM gained 0.41 eV at +2, 0.14 eV at +1, 0.16 eV at 0, 0.22 eV at −1, 0.19 eV at −2, 0.38 eV at −3 and 0.57 eV at −4.", "At a charge of 0 the defect can capture an electron from the conduction-band bottom, which frees 5.77 eV. The atoms then move, by 3.0 amu^½ Å in mass-weighted distance, and give 1.28 eV to phonons, so the emission peaks at 4.50 eV. Of that relaxation, 0.40 eV is the correction for the cell's size, mostly for the ions' polarisation beyond it. The motion and its forces are only those within the cell. By the forces that set off that motion, the phonons' mean energy is 101 meV, and so the Huang–Rhys factor is 13. That makes the band 0.85 eV wide at half its height in the cold, and 0.86 eV at 300 K. The two states' parabolas cross 4.0 eV up, which is the classical barrier to capture without light. Any error in DD-RSH-CAM's gap passes into these energies. Stiff modes rule the phonons' mean energy, so the Huang–Rhys factor is a lower bound. This isn't the light of a transition within Pt's own d or f shells, which wasn't calculated. This hybrid's light, as it's calculated here, wasn't checked against measurement.", "Where Pt has a partly filled d or f shell, its levels are less sure, since its starting structures and spins come from semilocal functionals, and a hybrid too can misplace such a shell. At a charge of −4 even the tetrahedra far from the defect turn, though they keep their bonds, so the energy there depends more than usual on the cell's size. The search stops at a charge of −4, though the defect may have room for more electrons. So a level may be missing where the Fermi level is high.", "In the study in r²SCAN, the last hole at a charge of +2 is bound hardly more deeply, if at all, than one that traps itself in the perfect crystal, which gains 0.68 eV with its self-interaction avoided. So it may belong or pass to the host, and that charge may not be stable. In our tests on oxides of Zn, Cd or main-group metals, DD-RSH-CAM's gap was usually wider than the measured one, in nine of them by 0.7 eV on average. So this gap may be too wide, and levels may lie nearer one edge or both than is given."]}, "run_times": ["HSE06 single point, with a search for lower states, in our DFT code (72 atoms): 142 s on 8 vCPUs (AMD EPYC).", "HSE06 relaxation, with a search for lower states, in our DFT code (72 atoms): 133 s on 8 vCPUs (AMD EPYC).", "HSE06 band edges of the host in our DFT code (9 atoms): 10 s on 16 vCPUs (AMD EPYC).", "HSE06 relaxation of the host's own cell in our DFT code (9 atoms): 19 s on 8 vCPUs (AMD EPYC).", "HSE06 band edges of the host in our DFT code (9 atoms): 29 s on 8 vCPUs (Intel Xeon).", "HSE06 relaxation, with a search for lower states, in our DFT code, 9 runs (72 atoms): 19 to 34 s each on one H200.", "DD-RSH-CAM single point, with a search for lower states, in our DFT code (72 atoms): 212 s on 8 vCPUs (AMD EPYC).", "DD-RSH-CAM relaxation, with a search for lower states, in our DFT code (72 atoms): 233 s on 8 vCPUs (AMD EPYC).", "DD-RSH-CAM band edges of the host in our DFT code (9 atoms): 22 s on 16 vCPUs (AMD EPYC).", "DD-RSH-CAM relaxation of the host's own cell in our DFT code (9 atoms): 56 s on 8 vCPUs (AMD EPYC).", "DD-RSH-CAM band edges of the host in our DFT code (9 atoms): 30 s on 8 vCPUs (AMD EPYC).", "DD-RSH-CAM relaxation, with a search for lower states, in our DFT code, 8 runs (72 atoms): 32 to 77 s each on one H200.", "DD-RSH-CAM relaxation, with a search for lower states, in our DFT code, 2 runs (72 atoms): 21 to 37 s each on one H100.", "HSE06 single point, with a search for lower states, in our DFT code (72 atoms): 30 s on one H200.", "DD-RSH-CAM single point, with a search for lower states, in our DFT code (72 atoms): 56 s on one H200.", "HSE06 single point of a reference in our DFT code, 2 runs (1 to 2 atoms): 11 to 17 s each on 8 vCPUs (AMD EPYC).", "r²SCAN single point, with a search for lower states, in our DFT code, 7 runs (72 atoms): 81 to 237 s each on 8 vCPUs (AMD EPYC, Intel Xeon).", "r²SCAN single point of a reference in our DFT code, 2 runs (1 to 2 atoms): 2 to 3 s each on 8 vCPUs (AMD EPYC).", "G₀W₀ of the host in our DFT code (9 atoms): 6 s on 16 vCPUs (AMD EPYC).", "G₀W₀ of a doped supercell in our DFT code, 3 runs (72 atoms): 40 to 67 s each on 16 vCPUs (Intel Xeon)."]}